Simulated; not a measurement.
{"formula": "YPdSn2", "space_group": "P4/nmm", "property": "Mössbauer parameters", "of": {"nucleus": "119Sn"}, "method": {"name": "r²SCAN", "program": "dft", "known_error": "In our tests its isomer shifts missed 27 measured ones by 0.12 mm/s on average, and its splittings were typically a quarter off, and too large for tin(II)."}, "notes": ["The parameters are for atoms at rest. Velocities are for the γ ray of 23.87 keV. The splitting has the sign of eQVzz, for the excited level's tabulated quadrupole moment Q of −132 mb (Stone, IAEA, INDC(NDS)-0833, 2021). A site's number counts its element's sites in the structure's order.", "The isomer shift is against CaSnO₃ or SnO₂, from the density at the nucleus by a straight line that is fitted to the measured shifts of 27 sites. How well it ranks similar crystals hasn't been tested.", "Spin–orbit coupling is left out, which can move the gradients at and beside Sn. In our tests it moved some heavy elements' by next to nothing, and Bi's in Bi₂Se₃ by over half."], "caution": "The crystal's structure or ground state is in some doubt; see the notes after the results.", "values": {"sites": {"Sn1": {"isomer_shift_mm_per_s": 2.25, "quadrupole_splitting_mm_per_s": 1.04, "Vzz_1e21_V_per_m2": -12.5, "asymmetry": 0, "Vzz_axis": "along c"}, "Sn2": {"isomer_shift_mm_per_s": 1.95, "quadrupole_splitting_mm_per_s": -1.31, "Vzz_1e21_V_per_m2": 15.8, "asymmetry": 0, "Vzz_axis": "along c"}}, "mean_isomer_shift_mm_per_s": 2.1}, "structure": {"origin_choice": 2, "cell": {"a": 4.421, "c": 9.461}, "sites": [["Y", "2c", 0.25, 0.25, 0.2352], ["Pd", "2a", 0.75, 0.25, 0], ["Sn", "2b", 0.75, 0.25, 0.5], ["Sn", "2c", 0.25, 0.25, 0.8315]], "relaxed_in": "r²SCAN", "starting_structure": "a calculated one from the Alexandria database"}, "ground_state": {"method": "r²SCAN", "program": "dft", "energy_above_hull_meV_per_atom": 54, "magnetic_order": "none"}, "notes_on_the_results": {"notes": ["By Löwdin's projections, Sn1's valence shell holds 1.48 s and 2.64 p electrons, of which the p orbital along the axis of Vzz holds 1.02 electrons, and the two across it 0.81 each on average; Sn2's valence shell holds 1.41 s and 2.86 p electrons, of which the p orbital along the axis of Vzz holds 0.82 electrons, and the two across it 1.02 each on average. These counts move charge from anions to cations, so they compare only between sites with like neighbours, and to about 0.03 electron. In our tests such counts followed large changes of a gradient, but not always those of about 10%. In a few test crystals an s electron was worth about +3.6 mm/s of shift, and a p electron −0.4.", "The remaining notes are on the crystal's structure and ground state.", "The crystal lies 54 meV per atom above another structure of this formula, one from Alexandria in space group Pnma."]}, "run_times": {"this_property": ["r²SCAN single point with electric field gradients (8 atoms, 2,028 k-points): 14 s on 16 vCPUs (Intel Xeon).", "r²SCAN single point with electric field gradients (8 atoms, 1,000 k-points): 46 s on 4 vCPUs (Intel Xeon).", "r²SCAN single point (8 atoms, 486 k-points): 20 s on 4 vCPUs (AMD EPYC).", "Together these used 8.1 vCPU-minutes."]}}